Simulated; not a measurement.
{"formula": "CaAgScS3", "space_group": "P2_1/m", "property": "point defect", "of": {"defect": "Sc vacancy"}, "method": {"name": "r²SCAN supercell at one k-point, searched from several starting structures in PBEsol, corrected for its size, and set against HSE06's band edges", "program": "VASP 6.6.1, with our DFT code for the band edges and the permittivity, and pydefect 0.10.1 for the correction"}, "notes": ["Charges from +3 to −3 were calculated, in a supercell of 48 atoms whose images lie 10.0 Å apart. There, at one mean-value k-point, away from Γ, VASP relaxed 38 defect structures with PBEsol, and then, with r²SCAN, the best at each charge that the defect held. A relaxation stops, often at its first step in the second functional, once it is predicted to gain under 4 meV more in the first or 8 meV in the second, and that gain is counted. One that runs out of steps may have up to 50 meV left. The size correction (after Kumagai and Oba) uses a static permittivity of 16 to 30 by axis.", "The remaining notes are on the crystal's structure and ground state.", "r²SCAN puts Cu's and Ag's filled d levels too high, so such a compound's gap is typically 0.6 to 1.1 eV too narrow, and can close."], "caution": "Some of these results are doubtful; see the notes after them.", "values": {"host_band_gap_eV": 1.56, "stable_charges": [-2, -3], "further_charges_may_be_stable": true, "transition_levels": [{"charges": "-2/-3", "above_valence_band_eV": null, "below_conduction_band_eV": null}], "formation_energy_with_fermi_level_at_valence_band_top_eV": {"-2": null, "-3": 1.83}, "formation_energy_with_fermi_level_in_mid_gap_eV": -0.51, "growth_for_these_energies": {"favours_the_defect": "most", "chemical_potentials_from_elements_at_0_K_eV": {"Sc": -5.47}, "in_equilibrium_with": ["the phases into which the crystal would decompose, in its place", "solid AgScS₂ from the Materials Project", "solid AgS₂ (structure by analogy)"]}, "opposite_growth": {"chemical_potentials_from_elements_at_0_K_eV": {"Sc": -4.9}, "in_equilibrium_with": ["the phases into which the crystal would decompose, in its place", "elemental Ag", "solid CaS from the Materials Project", "solid AgScS₂ from the Materials Project", "solid CaSc₂S₄ from the Materials Project"], "adds_to_formation_energy_eV": 0.57}}, "structure": {"cell": {"a": 7.275, "b": 3.821, "c": 9.247, "beta": 106.5}, "sites": [["Ag", "2e", 0.112, 0.25, 0.0909], ["Ca", "2e", 0.26, 0.25, 0.7899], ["Sc", "2e", 0.6886, 0.25, 0.6536], ["S", "2e", 0.0659, 0.25, 0.3445], ["S", "2e", 0.567, 0.25, 0.3654], ["S", "2e", 0.6905, 0.25, 0.9583]], "relaxed_in": "r²SCAN", "starting_structure": "a calculated one from the Open Quantum Materials Database"}, "ground_state": {"method": "r²SCAN", "program": "our DFT code", "energy_above_hull_meV_per_atom": 80, "magnetic_order": "none"}, "notes_on_the_results": {"notes": ["Aligned by the mean electrostatic potential, HSE06's valence-band top lies 0.38 eV below r²SCAN's, and its conduction-band bottom 0.25 eV above r²SCAN's, whose gap is 0.93 eV with the supercell's settings. Unless it is said below, a deep level stays put while those edges move, so its depth changes by that edge's shift.", "The level (−2/−3) isn't settled: at a charge of −2, the search for a trapped hole found only one that has at most a quarter of its orbital on any one atom, and whose depth this method can't give. Such a carrier can still be a small polaron that one atom shares with its neighbours. By r²SCAN or r²SCAN+rVV10, with the self-interaction taken out, most that we examined had over two thirds of their orbital on seven atoms. It isn't known whether the defect can turn positive.", "At a charge of −3, its 6 nearest S (at first 2.56 to 2.81 Å away) move by up to 0.5 Å outwards, and its 2 nearest Ag (at first 3.06 Å away) move about 0.8 Å inwards.", "At a charge of −1 it or the atoms near it can rearrange, but the best such structure that was found misses being stable by 0.18 eV where it comes nearest: its 6 nearest S (at first 2.56 to 2.81 Å away) move by up to 0.5 Å outwards and 0.6 Å inwards, and its 2 nearest Ag (at first 3.06 Å away) move about 0.8 Å inwards, and two S have formed a bond of 2.10 Å.", "These energies put the crystal 80 meV per atom above its competing phases of other formulas, so it is taken as level with them, which narrows the chemical potentials' range or fixes them.", "At a charge of +3 and −1 at least one starting structure didn't settle, or rearranged the whole cell, and is left out. At a charge of −1 or above, the vacancy's holes can bond the anions around it in many ways. So further starting structures brought those anions together, or moved one towards the empty site. The most promising new structures, if any, were also relaxed in r²SCAN, and count where it finds them clearly lower. A still lower one isn't ruled out.", "These further numbers aren't settled. A state at a charge of −2 isn't counted, since a carrier might trap itself more deeply. If it is counted, then by r²SCAN's own states, at +3, +2, +1, 0, −1, −2 and −3, (−1/−2) lies 0.30 eV inside the valence band, the metastable (0/−1) lies 0.14 eV above the valence-band top and (−2/−3) lies 0.35 eV above the valence-band top. At a charge of −2 the search for a trapped hole found one that is bound by 0.34 eV, but only 19% of it lies on its leading atom. The distortion that traps the hole costs 0.30 eV, so that its light would peak at 0.92 eV.", "Whether a charge more positive than −2 is stable isn't known, since that turns on an energy that this method can't give.", "These numbers aren't settled, and are only for information. With the Fermi level at the valence-band top, the formation energy came out at 3.26 eV at a charge of +3, 2.18 eV at +2, 1.98 eV at +1, 1.58 eV or less at 0, 1.60 eV or less at −1 and 1.67 eV or less at −2. A bound isn't a run's energy, but that of the next charge with a weakly bound carrier added.", "With the Fermi level less than 0.95 eV below the conduction-band bottom its energy is below zero, so it would form until it had pushed the Fermi level back. No growth is in equilibrium with so unstable a crystal. Its own atoms' chemical potentials are on average 0.08 eV higher than those that are used, and one element's may be many times that, which would shift the formation energies, but not the levels."], "on_the_method": {"known_error": "This sort of defect wasn't checked systematically, but donors' levels deeper than 0.1 eV were 0.4 eV from measured ones on average, and anion vacancies' 0.6 eV; formation energies were 0.5 eV off for Schottky and Frenkel pairs, nearly all in halides, and a like calculation of neutral oxygen vacancies was 0.8 eV off."}}, "run_times": {"this_property": ["Our DFT code, r²SCAN single point (12 atoms, 36 k-points): 8 s on 4 vCPUs (AMD EPYC).", "Our DFT code, HSE06 single point with band energies (12 atoms, 70 k-points, bands at 2 k-points): 2.1 min on 16 vCPUs (AMD EPYC).", "Our DFT code, r²SCAN single point with band energies (12 atoms, 80 k-points, bands at 4 k-points): 8 s on 4 vCPUs (AMD EPYC).", "Our DFT code, r²SCAN DFPT Γ-point phonons, permittivity and Born charges with their ground state (12 atoms, 96 k-points, further k-points of its own for the field's response): 1.7 min on 16 vCPUs (AMD EPYC).", "pydefect, finite-size charge corrections, 54 runs: 2 to 5 s each on 4 vCPUs (AMD EPYC), summing to 2.5 min.", "Its runs, timed or not, include those on the perfect crystal, and any on an element, but not those behind its hull of competing phases."]}}